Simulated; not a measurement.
{"formula": "Ba2CdUO6", "space_group": "C2/m", "property": "relaxed structure and formation energy", "method": {"name": "r²SCAN", "program": "dft", "known_error": "On compounds of Pa to Cm in our tests, with or without rVV10, it missed over 50 measured formation enthalpies by 0.07 to 0.08 eV per atom and 147 volumes by 2.2% on average. Its competing phases and elements may have used any of our builds. Put on one zero, their energies agreed within 0.13 meV per atom in nine of ten, but about one magnetic run in fifty ended in another state."}, "notes": ["A learned potential took the relaxation's first steps, and DFT finished it. No distortion of lower symmetry was looked for, except any that an order of spins or orbitals brings, so the crystal may be unstable against one.", "The values with spin–orbit coupling rest on a further run, with no atom moved. All the others leave it out. With Pa to Cm we haven't tested the coupling's effect on the formation energy against measurement, and it can differ much between functionals and between programs.", "The hull is built from a list of measured and predicted phases of these elements, in the same method. Most of those were relaxed by a learned potential and then loosely by DFT, which in a few left the potential's cell as it was.", "In our tests the cohesive energies of Th to Cm missed by up to 1 eV per atom.", "A label such as O1 counts that element's sites, in the structure's order.", "The formation energy is relative to bcc Ba, hcp Cd, α-U and O₂ molecules.", "Uranium has no stable isotope, so this crystal is radioactive.", "Where empty 5f levels set the gap, that in r²SCAN can be far narrower than a hybrid functional's, and we haven't tested it against measurement.", "With spin–orbit coupling a gap in r²SCAN is usually too narrow, so it needn't be nearer the real one than the gap without."], "structure": {"cell": {"a": 10.574, "b": 6.078, "c": 6.162, "beta": 125.62}, "sites": [["Ba", "4i", 0.251, 0, 0.7455], ["Cd", "2a", 0, 0, 0], ["U", "2d", 0, 0.5, 0.5], ["O", "4i", 0.2635, 0, 0.1942], ["O", "8j", 0.0376, 0.2609, 0.3011]], "relaxed_in": "r²SCAN", "before_relaxation": {"source": "a calculated one from the Alexandria database", "space_group": "C2/m", "cell": {"a": 10.709, "b": 6.14, "c": 6.227, "beta": 125.54}, "sites": [["Ba", "4i", 0.2511, 0, 0.744], ["Cd", "2a", 0, 0, 0], ["U", "2d", 0, 0.5, 0.5], ["O", "4i", 0.2659, 0, 0.1942], ["O", "8j", 0.0395, 0.262, 0.3042]]}}, "values": {"formation_energy_eV_per_atom": -2.973, "energy_above_hull_meV_per_atom": 0, "cohesive_energy_eV_per_atom": 5.74, "band_gap_eV": 2.03, "gap_is_direct": true, "least_direct_gap_eV": 2.03, "density_g_per_cm3": 7.44, "volume_Å3_per_atom": 16.1, "magnetic_order": "none", "formation_energy_with_spin_orbit_eV_per_atom": -2.999, "band_gap_with_spin_orbit_eV": 1.75, "least_direct_gap_with_spin_orbit_eV": 1.75, "dimensions_of_bonding": 3, "is_polar": false, "nearest_neighbours_Å": {"U–O": 2.08, "Cd–O": 2.29, "Ba–O": 2.69}, "neighbours": {"Ba": "11 O at 2.69 to 3.31 Å [1 more O at 3.48 Å]", "Cd": "6 O (4 at 2.29 and 2 at 2.30 Å) [CdO₆ octahedron]", "U": "6 O at 2.08 Å [UO₆ octahedron]", "O1": "1 U at 2.08 Å, 1 Cd at 2.30 Å and 3 Ba (1 at 2.69 and 2 at 3.08 Å)", "O2": "1 U at 2.08 Å, 1 Cd at 2.29 Å and 4 Ba (2 at 2.81 to 2.82 and 2 at 3.30 to 3.31 Å)"}, "shortest_distances_of_other_pairs_Å": {"Ba–Cd": 3.72, "Ba–U": 3.72}, "lowest_mixture_of_other_formulas": [{"formula": "Ba2UO5", "space_group": "C2/c", "share_of_atoms": 0.8, "formation_energy_eV_per_atom": -3.374, "structure_is_from": "Alexandria"}, {"formula": "CdO", "space_group": "Fm-3m", "share_of_atoms": 0.2, "formation_energy_eV_per_atom": -1.257, "structure_is_from": "the Materials Project"}], "energy_above_that_mixture_meV_per_atom": -23}, "notes_on_the_results": {"notes": ["Through its 11 O, Ba shares faces with 4 Ba, 3 Cd and 3 U, edges with 2 Ba, 1 Cd and 1 U, and corners with 10 Ba. Through its 6 O, Cd shares faces with 6 Ba, edges with 2 Ba, and corners with 6 U. Through its 6 O, U shares faces with 6 Ba, edges with 2 Ba, and corners with 6 Cd.", "Another structure of this formula, one from the Materials Project in space group Fm-3m, lies 20 meV per atom above the crystal.", "The relaxed crystal is itself among the listed phases, one from OQMD.", "No moments survive from a start with parallel spins.", "The band gap is direct, at the zone-boundary point k = (0.5, 0.5, 0). The conduction bands are as low at the zone-boundary point k = (0.5, 0.5, −0.5), to within 0.01 eV. Here k is in the reciprocal axes of the conventional cell."]}, "run_times": {"relaxation_and_ground_state": ["The learned potential PET-OMat, first guess at the structure, which DFT may not use (10 atoms): 13 s on 4 vCPUs (AMD EPYC).", "r²SCAN single point, 3 runs (10 atoms): from 13 s (48 k-points) to 39 s (6×6×6 k-mesh) on 4 vCPUs (Intel Xeon), summing to 75 s.", "r²SCAN relaxation (10 atoms, 60 k-points, 7 steps): 84 s on 4 vCPUs (Intel Xeon).", "r²SCAN single point with band energies (10 atoms, 4×4×4 k-mesh, bands at 134 k-points): 9 s on 16 vCPUs (Intel Xeon).", "r²SCAN single point with band energies, 2 runs (10 atoms, 4×4×4 k-mesh): 20 s (bands at 30 k-points) and 24 s (bands at 79 k-points) on 4 vCPUs (Intel Xeon).", "r²SCAN+SOC single point with band energies, 2 runs (10 atoms, 48 k-points): 5 s (bands at 9 k-points) and 17 s (with a search for the band edges over many further k-points) on 16 vCPUs.", "Together these used 23 vCPU-minutes."]}}